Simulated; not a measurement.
{"formula": "BiWSbO6", "space_group": "C2", "property": "refractive index and optical absorption", "method": {"name": "r²SCAN by independent particles, moved to HSE06's gap, without excitons, local fields, phonons or spin–orbit coupling", "program": "dft", "known_error": "In our tests on 54 crystals with direct gaps over 1.2 eV, it missed the refractive index measured below the gap by 3% on average, while Abbe numbers were about a quarter too high, and absorption near the edge was often only half the measured."}, "notes": ["If p, d or f levels of Bi, W and Sb form a band edge, spin–orbit coupling mixes them, which can brighten a weak or forbidden transition, though not one that parity forbids, and can shrink the spread between polarisations.", "The onsets share the error of HSE06's gap. In our tests on 25 oxides of early transition metals to which it gave 2 to 4 eV, HSE06 missed the measured gap, mostly an edge of absorption, by 0.4 eV on average, and was usually too wide.", "Coordinates of k are in the reciprocal axes of the conventional cell.", "The remaining notes are on the crystal's structure and ground state.", "With spin–orbit coupling a gap in r²SCAN is usually too narrow, so it needn't be nearer the real one than the gap without."], "caution": "Some of these results are doubtful; see the notes after them.", "values": {"refractive_index_at_long_wavelengths": 2.28, "electronic_permittivity": 5.18, "refractive_index_at_589_nm": 2.36, "refractive_index_at_589_nm_by_polarisation": {"along b": 2.32, "at 13° from c": 2.37, "at 13° from a": 2.39}, "birefringence_at_long_wavelengths": 0.056, "birefringence_at_589_nm": 0.069, "abbe_number": 22, "onset_of_direct_absorption_at_1_per_μm_eV": 3.88, "onset_above_band_gap_eV": 0.8, "onset_of_direct_absorption_at_10_per_μm_eV": 4.42, "direct_absorption_at_589_nm_per_μm": 0, "efficiency_of_an_ideal_solar_cell_0.5_μm_thick_by_direct_absorption_percent": 0.5}, "structure": {"cell": {"a": 16.363, "b": 5.648, "c": 5.505, "beta": 90.09}, "sites": [["Bi", "4c", 0.1756, 0, 0.0138], ["W", "2a", 0, 0.5661, 0], ["W", "2b", 0, 0.07, 0.5], ["Sb", "4c", 0.1727, 0.4658, 0.4877], ["O", "4c", 0.0089, 0.3619, 0.7523], ["O", "4c", 0.0082, 0.8689, 0.7466], ["O", "4c", 0.1128, 0.1397, 0.4663], ["O", "4c", 0.1099, 0.6403, 0.0331], ["O", "4c", 0.2447, 0.3163, 0.239], ["O", "4c", 0.2563, 0.8139, 0.2592]], "relaxed_in": "r²SCAN", "starting_structure": "a calculated one from the Materials Project"}, "ground_state": {"method": "r²SCAN", "program": "dft", "energy_above_hull_meV_per_atom": 13, "magnetic_order": "none"}, "notes_on_the_results": {"notes": ["Every transition is moved up by 0.75 eV, which makes the least direct gap 3.37 eV, as in HSE06. The band gap in HSE06 is 3.08 eV, and without phonons nothing is absorbed between the two.", "The transition across r²SCAN's least direct gap, at a point near k = (0.56, 0, −0.21), is weak: its Kane energy 2|p|²/m is 0.02 eV, as a mean over polarisations. The first transition at that point whose mean Kane energy is 1 eV or more lies 2.00 eV higher.", "Direct absorption that is under 1 per μm, but can still matter in a thick piece, begins at the least direct gap of 3.37 eV.", "Some polarisation reaches 1 per μm at 3.77 eV, and at 4.08 eV all of them do, a spread of 0.31 eV. The first polarisation lies at 42° from c and the last along b, 90° apart.", "Up to 10 eV, the mean ε₂, smoothed, has a peak of 10 at 6.3 eV.", "Sunlight (AM1.5G) offers 1.5 mA/cm² above the band gap of 3.08 eV, of which a film 500 nm thick on a mirror, with no reflection at its front, absorbs 0.2 by direct transitions. With only the radiative loss of a perfect absorber with that gap, a film's efficiency would be 0.5%.", "Spin–orbit coupling, which is left out, narrows the least direct gap by 0.15 eV, and may move the onsets by as much.", "The remaining notes are on the crystal's structure and ground state.", "Without spin–orbit coupling, a wide gap in r²SCAN of an oxide of Bi is typically within about 10% of the measured edge of absorption."]}, "run_times": {"this_property": ["HSE06 single point with band energies (18 atoms, 36 k-points, bands at 9 k-points): 56 s on 16 vCPUs (AMD EPYC).", "r²SCAN single point with independent-particle optics, 2 runs (18 atoms, 60 k-points): 37 s (1 k-point for the optics, 39 empty bands) and 6.4 min (65 empty bands) on 4 vCPUs (AMD EPYC).", "Together these used 43 vCPU-minutes."]}}